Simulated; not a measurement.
{"formula": "UTi2O6", "space_group": "C2/m", "property": "effective masses", "method": {"name": "r²SCAN+U without spin–orbit coupling or phonons, as the bare bands' conductivity masses, averaged over each edge's carriers at 300 K", "program": "The DFT code and BoltzTraP2 26.3.1"}, "notes": ["A carrier's mass is the harmonic mean over directions.", "The distance to the next band is the least at one k-point, among the states within 0.1 eV of the edge.", "A density-of-states mass is that of one band with both spins which would hold as many carriers.", "The moments are held in their order, which a real crystal may have lost at 300 K. Another order, even of nearly the same energy, can halve or double a heavy mass.", "These masses can depend strongly on the U, and with the same U two codes differed by a quarter in one of our tests. Real carriers in such a crystal may hop as small polarons, which are left out.", "In reality an actinide's 5f bands are much changed by spin–orbit coupling and by correlation, which are left out, so the figures for any edge that is made of them are only a rough guide.", "Coordinates of k are in the reciprocal axes of the conventional cell.", "The remaining notes are on the crystal's structure and ground state.", "The ground state's moments on uranium are the spins alone, without the orbital moments that spin–orbit coupling brings. The real moments on uranium, and their order, may be quite different, or they may vanish.", "In our tests on UO₂, CeO₂ and CeF₃, the gap in r²SCAN+U was about 1 to 3 eV too narrow (against the measured gaps in Chen and Kaltsoyannis, J. Phys. Chem. C 126, 11426, 2022; Lukens et al., Chemical Science, 2023; and Itoh et al., Journal of Luminescence, 2009).", "With spin–orbit coupling a gap in r²SCAN+U is usually too narrow, so it needn't be nearer the real one than the gap without.", "r²SCAN+U can choose the wrong magnetic order, or give one to a crystal that really has none."], "caution": "Some of these results are doubtful; see the notes after them.", "values": {"electron_mass_mₑ": 4.2, "electron_masses_by_direction_mₑ": {"along b": 2.2, "at 19° from the normal to the bc plane": 5.1, "at 19° from c": 15}, "electron_density_of_states_mass_mₑ": 4.4, "effective_density_of_conduction_states_at_300_K_per_cm3": 2.3e+20, "conduction_bottom_at": "zone-boundary point k = (1, 0, −0.5)", "distance_to_the_next_conduction_band_of_its_spin_eV": 0.01, "distance_to_the_conduction_bottom_of_the_other_spin_eV": 0.04, "hole_mass_mₑ": 12, "hole_masses_by_direction_mₑ": {"at 30° from the normal to the ab plane": 10, "along b": 10, "at 30° from a": 21}, "hole_density_of_states_mass_mₑ": 7.9, "effective_density_of_valence_states_at_300_K_per_cm3": 5.6e+20, "valence_top_at": "zone-boundary point k = (0.5, 0.5, −0.5)", "distance_to_the_next_valence_band_of_its_spin_eV": 0.19, "distance_to_the_valence_top_of_the_other_spin_eV": 2.37}, "structure": {"cell": {"a": 9.867, "b": 3.792, "c": 6.914, "beta": 118.93}, "sites": [["U", "2a", 0, 0, 0], ["Ti", "4i", 0.1778, 0, 0.6102], ["O", "4i", 0.0235, 0, 0.6929], ["O", "4i", 0.2796, 0, 0.4052], ["O", "4i", 0.348, 0, 0.8947]], "relaxed_in": "r²SCAN+U (U = 1 eV on uranium and 1.4 eV on Ti)", "starting_structure": "a measured one from the Crystallography Open Database"}, "ground_state": {"method": "r²SCAN+U", "program": "dft", "energy_above_hull_meV_per_atom": 0, "magnetic_order": "ferromagnetic", "kind_of_order_is_decided_in_this_method": false}, "notes_on_the_results": {"notes": ["The remaining notes are on the crystal's structure and ground state.", "The magnetic order is undecided, since the lowest states are too close to rank with confidence.", "The gap depends on the order: in r²SCAN+U and on the same k-points, another state, with opposed spins and no net moment, has a gap that is 0.06 eV wider."], "on_the_method": {"known_error": "We have no test on magnets or on bands as narrow as its electrons' and holes', whose masses depend strongly on the functional and the U, and whose real carriers often hop as small polarons."}}, "run_times": {"this_property": ["r²SCAN+U single point with band energies, 5 runs (9 atoms, 400 k-points, spin-polarised): from 19 s (bands at 300 k-points) to 39 s (bands at 320 k-points) on 16 vCPUs (AMD EPYC), summing to 2.5 min.", "BoltzTraP2, band interpolation and Boltzmann transport (9 atoms, 9 bands, 565 irreducible k-points): 12 s on 4 vCPUs (Intel Xeon).", "Together these used 41 vCPU-minutes."]}}